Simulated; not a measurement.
{"formula": "Cs3Cu2CdCl9", "space_group": "C2/m", "property": "magnetic ground state among collinear orders", "method": {"name": "r²SCAN+U+rVV10 (U = 3 eV on Cu)", "program": "dft", "known_error": "It can choose the wrong order, or give one to a crystal that really has none, and on three antiferromagnets of divalent Cu in our tests, r²SCAN with a U made the strongest coupling 1.3 to 1.9 times the measured one. Its competing phases and elements may have used any of our builds. Put on one zero, their energies agreed within 0.13 meV per atom in nine of ten, but about one magnetic run in fifty ended in another state."}, "notes": ["The moments are spins alone, and a site's is that within a sphere whose radius is about 0.4 of its atom's shortest bond.", "A label such as Cl4 counts that element's sites, in the structure's order.", "In our tests on five chlorides and bromides, the gap in r²SCAN with a U was up to 1.5 eV too narrow.", "With a U, an order of the d orbitals can distort a crystal far more than it really does."], "caution": "Some of these results are doubtful; see the notes after them.", "structure": {"cell": {"a": 12.785, "b": 6.939, "c": 8.839, "beta": 94.63}, "sites": [["Cs", "2a", 0, 0, 0], ["Cs", "4i", 0.3377, 0, 0.6658], ["Cu", "4i", 0.3399, 0, 0.1473], ["Cd", "2c", 0, 0, 0.5], ["Cl", "2b", 0, 0.5, 0], ["Cl", "4e", 0.25, 0.25, 0], ["Cl", "4i", 0.1511, 0, 0.3444], ["Cl", "8j", 0.099, 0.2669, 0.6831]], "relaxed_in": "r²SCAN+U+rVV10 (U = 3 eV on Cu)", "starting_structure": "a calculated one from the Alexandria database"}, "values": {"magnetic_order": "antiferromagnetic", "kind_of_order_is_decided_in_this_method": true, "net_moment_μB_per_formula_unit": 0.0, "site_moments_μB": {"Cu": [0.54, -0.54], "Cl4": [0.07, -0.07]}, "list_of_orders": [{"order": "spins opposed in all of the Cu–Cu pairs at 4.85 Å, all at 4.99 Å and none at 7.18 Å", "energy_meV_per_magnetic_atom": -61}, {"order": "the ground state's order (spins opposed in all of the Cu–Cu pairs at 4.85 Å, all at 4.99 Å and all at 7.18 Å)", "energy_meV_per_magnetic_atom": -61}, {"order": "spins opposed in all of the Cu–Cu pairs at 4.85 Å, none at 4.99 Å and all at 7.18 Å", "energy_meV_per_magnetic_atom": -60}, {"order": "spins opposed in all of the Cu–Cu pairs at 4.85 Å, none at 4.99 Å and none at 7.18 Å", "energy_meV_per_magnetic_atom": -58}, {"order": "parallel spins", "energy_meV_per_magnetic_atom": 0}]}, "ground_state": {"method": "r²SCAN+U+rVV10", "program": "dft", "energy_above_hull_meV_per_atom": 41}, "notes_on_the_results": {"notes": ["By their coarse meshes of k-points, the list's energies can be several meV off.", "The crystal's relaxation began in space group P-3m1 with 15 atoms in the primitive cell, and didn't keep that symmetry.", "Spins are opposed in all of the Cu–Cu pairs at 4.81 Å and in all at 5.03 Å. The spins form alternating (001) layers, 2.6 to 6.2 Å apart. The pairs that Cl bridges at over 140° are Cu–Cl–Cu at 4.81 Å (180°) and 5.03 Å (180°), all opposed.", "This is the lowest state found from 13 collinear starts. The list's distances and energies, per Cu, are from rougher runs with fewer k-points, on the structure relaxed from parallel spins. With the two compared states relaxed and with the full k-points, this state lies 63 meV per Cu below parallel spins. The list leaves out further states, from −36 up.", "The electrons with a U may settle in several states, and this is the lowest that a search found in this cell. The orbitals with a U have less symmetry than the starting structure, and the atoms were free to follow."]}}